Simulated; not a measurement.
{"formula": "Tl2SeO4", "space_group": "Pnma", "property": "relaxed structure and ground state", "method": {"name": "r²SCAN+D4", "program": "dft", "in_general": "The crystal is relaxed with density functional theory in a plane-wave PAW code, using r²SCAN+D4, with spin. That is r²SCAN, a meta-GGA functional, with the D4 correction for dispersion forces. DFT starts from a learned potential's guess (PET-MAD or PET-OMat) where that lies near the starting structure, and from the starting structure too where the guess goes far. A few collinear magnetic orders are tried wherever a moment survives, and the relaxation keeps the starting symmetry unless such an order lowers it. All this is at 0 K, for perfectly ordered crystals, without zero-point energy, spin–orbit coupling or a Hubbard U. D4 adds an attraction between pairs of atoms, whose strength goes by their elements, their numbers of neighbours and their estimated charges, and a term for triples. For many elements the pairs' strength can change abruptly with the number of neighbours, which put steps of up to 40 meV per atom in the energies of their measured crystals as we scaled the cells. Such steps turned up with Be, Na, Mg, K, Ca, Cr, Mn, Fe, Co, Ni, Rb, Sr, Tc, Ru, Pd, In, Sn, Cs, Ba, Eu, Re, Os, Tl and Pb, though seldom with some of them. Smaller ones, of up to about 7 meV per atom, also turned up with some of the other elements, most often Mo and W.", "caveats": ["Spin–orbit coupling, which is left out, may narrow this gap. In our tests on 202 insulators with thallium, pooled over methods from PBE and r²SCAN to hybrids and G₀W₀, it took 0.15 eV off the gap in the median, and up to 1.0."]}, "notes": ["The dispersion term of r²SCAN+D4 can change abruptly with an atom's number of neighbours. As we scaled measured crystals' cells, this put steps of up to 13 meV per atom in the energies of some with Tl. We didn't check this crystal or its elements' references for such a step. One could make its cell and energy wrong."], "structure": {"cell": {"a": 7.917, "b": 5.959, "c": 10.936}, "sites": [["Tl", "4c", 0.0077, 0.25, 0.2123], ["Tl", "4c", 0.3312, 0.25, 0.919], ["Se", "4c", 0.286, 0.25, 0.5748], ["O", "4c", 0.2191, 0.25, 0.4311], ["O", "4c", 0.4936, 0.25, 0.5814], ["O", "8d", 0.2101, 0.0221, 0.6412]], "relaxed_in": "r²SCAN+D4", "starting_structure": "a measured one from the Crystallography Open Database", "before_relaxation": {"space_group": "Pnma", "cell": {"a": 7.938, "b": 6.084, "c": 10.965}, "sites": [["Tl", "4c", 0.0017, 0.25, 0.2162], ["Tl", "4c", 0.3283, 0.25, 0.9164], ["Se", "4c", 0.2915, 0.25, 0.5784], ["O", "4c", 0.218, 0.25, 0.4399], ["O", "4c", 0.495, 0.25, 0.5768], ["O", "8d", 0.2202, 0.032, 0.6448]]}}, "values": {"volume_Å3_per_atom": 18.43, "density_g_per_cm3": 7.1, "formation_energy_eV_per_atom": -0.968, "band_gap_eV": 3.81, "least_direct_gap_eV": 3.81, "magnetic_order": "none"}, "measured": ["Measured at 30 K: a = 7.938 Å, b = 6.084 Å and c = 10.965 Å (Journal of Solid State Chemistry 177, 1127, 2004; COD 1533173). The relaxed volume is 2.6% smaller. In the measured cell, the relaxed fractional coordinates put every atom within 0.11 Å of its measured place."], "notes_on_the_results": {"notes": ["Relaxed Tl₂SeO₄: space group Pnma, 28 atoms in the primitive cell, 18.43 Å³ per atom, 7.10 g/cm³", "Neighbours: Tl1 has 9 O at 2.77 to 3.31 Å. Tl2 has 5 O (1 at 2.67, 2 at 2.94 and 2 at 3.01 Å) [2 more O at 3.36 Å]. Se has 4 O (3 at 1.65 and 1 at 1.66 Å) [SeO₄ tetrahedron]. O1 has 1 Se at 1.66 Å and 4 Tl (1 at 2.77, 1 at 2.92 and 2 at 3.01 Å). O2 has 1 Se at 1.65 Å and 4 Tl (1 at 2.67, 1 at 3.21 and 2 at 3.31 Å). O3 has 1 Se at 1.65 Å and 3 Tl (1 at 2.86, 1 at 2.87 and 1 at 2.94 Å). The shortest Tl–Se distance is 3.56 Å and Tl–Tl 3.95 Å.", "DFT ends in this structure both from the starting structure and from a learned potential's guess.", "Formation energy: −0.968 eV per atom, from hcp Tl (space group P6_3/mmc), trigonal Se (space group P3_121) and O₂ molecules.", "Magnetism: no moments survive from a start with parallel spins.", "Band gap (r²SCAN+D4): 3.81 eV, direct, at a point near k = (0.37, 0, 0). Spin–orbit coupling, which is left out, may narrow this gap. In our tests on 202 insulators with thallium, pooled over methods from PBE and r²SCAN to hybrids and G₀W₀, it took 0.15 eV off the gap in the median, and up to 1.0. Here k is in the reciprocal axes of the conventional cell."]}, "run_times": {"this_calculation": ["The learned potential PET-MAD, first guess at the structure, which DFT may not use (28 atoms): 12 s on 4 vCPUs (AMD EPYC).", "r²SCAN+D4 single point, 2 runs (28 atoms, spin-polarised): 40 s (16 k-points) and 44 s (24 k-points) on 4 vCPUs (Intel Xeon).", "r²SCAN+D4 relaxation, 4 runs (28 atoms): from 7 s (12 k-points, 6 steps) to 29 s (80 k-points, 2 steps) on 16 vCPUs, summing to 59 s.", "r²SCAN+D4 single point with band energies, 2 runs (28 atoms, 24 k-points): 11 s (bands at 16 k-points) and 27 s (bands at 60 k-points) on 16 vCPUs (Intel Xeon).", "Together these used 32 vCPU-minutes."]}}